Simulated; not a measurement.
{"reaction": "Ge(vinyl)Cl3 → GeHCl3 + C2H2", "what": "β-Hydride elimination from vinyl in trichloro(vinyl)germane, in the gas", "ligands": {"vinyl": "vinyl"}, "about": "Each species is calculated as one uncharged molecule in vacuum, in its lowest form found, whatever its form in a real solid, liquid or vapour. Molecules are chosen to fill series, and some have never been made.", "series": ["β-Hydride elimination from vinyl in M(vinyl)Cl3, in the gas", "β-Hydride elimination from X in GeCl3X, in the gas", "β-Hydride elimination from vinyl in Ge(vinyl)Z3, in the gas"], "method": {"program": "The DFT code, in Gaussian basis sets, with all electrons and scalar relativity (X2C).", "structures": "Shapes, conformers and spins were searched with the learned potential OrbMol-v2. The lowest few of each spin were then relaxed in PBE0-D3(BJ), which also gave the harmonic vibrations. That used x2c-TZVPPall on C and H, and the energies' basis on other atoms.", "energies": "Single points on those structures, each with a search for lower electronic states, in x2c-TZVPPall (quadruple zeta from K on) with added diffuse functions, and with no counterpoise correction. Open shells are unrestricted, and so is a singlet where that lowers it. Each species has the spin that is lowest in ωB97M-V, which is the main method. ωB97M(2) is a double hybrid.", "CCSD(T)": "On restricted Hartree–Fock orbitals, in x2c-TZVPPall, plus MP2's change on going to x2c-QZVPPall with added diffuse functions. Hf to Hg instead have cc-pwCVTZ-PP and cc-pwCVQZ-PP, with core potentials. The valence is correlated, with any shells just under it, and the rest is frozen. It isn't extrapolated to a complete basis.", "thermal_terms": "An ideal gas at 1 bar, of rigid rotors with PBE0-D3(BJ)'s unscaled harmonic vibrations. The entropy of modes under about 100 cm⁻¹ is damped by Grimme's formula. Only one conformer counts, so entropies and free energies of floppy molecules are rough. All the methods share these terms, and the spin–orbit shift.", "charges_and_bond_orders": "Intrinsic charges and spin populations come from the DFT code's own form of intrinsic atomic orbitals, and bond orders are Wiberg–Mayer indices in similar orbitals.", "spin_orbit_coupling": "Only degenerate radicals' first-order lowering is counted, from their PBE0 orbitals, or for a free atom from the DFT code's built-in PBE atom."}, "check_against_measurements": "This kind of step is unchecked, as the check had no such case. On 16 measured enthalpies of reductive elimination (of H2, CH4, SiH4 or a halogen, mostly from groups 13 and 14), ωB97M-V is off by a mean of 11 kJ/mol (3.7%), and passes the marks that were set beforehand.", "check_of_the_search": "Of 139 random reactions that were searched again, with 2.5 times the effort and other random starts, 0 of 263 species and 2 of 32 saddles came out over 4 kJ/mol lower. The largest fall in a barrier was 41 kJ/mol (13%). The reaction enthalpies moved by a mean of 0.1 kJ/mol (0.04%). That leaves out 1 whose repeat hadn't ended.", "products_less_reactants": {"enthalpy_at_298_K_kJ_per_mol": {"ωB97M-V": 180.2, "PBE0-D3(BJ)": 199.8, "r²SCAN-D4": 191.0, "ωB97M(2)": 177.9, "CCSD(T)": 176.5}, "agreement": "The 5 values agree on its sign. They span 23 kJ/mol, or 13% of ωB97M-V's.", "its_parts_kJ_per_mol": {"ωB97M-V electronic energy": 197.1, "spin–orbit shift": 0.0, "PBE0-D3(BJ) zero-point energy": -19.3, "heating to 298 K": 2.4}, "PBE0-D3(BJ)_entropy_at_298_K_J_per_mol_K": 137, "ωB97M-V_Gibbs_energy_at_1_bar_kJ_per_mol": {"298 K": 139, "500 K": 110, "700 K": 80}, "D3(BJ)_dispersion's_part_of_PBE0's_value_kJ_per_mol": 10.3}, "barrier": {"path": "One step, in the reactant's spin, in which a hydrogen moves from the ligand's β carbon to the centre, through a four-membered ring. No other mechanism was searched, and one may be faster.", "search": "It's the lowest found in 16 tries with the learned potential OrbMol-v2, refined in PBE0-D3(BJ). It was followed downhill to both sides in PBE0-D3(BJ) too.", "check_against_measurements": "This reaction counts as unchecked, as the check had too few cases like it. A check on 9 measured activation energies (of β-hydride elimination from alkyls of B, Al and Ga, and of the decay of SiH4, Si2H6 and GeH4) missed its marks, as only 5 gave a saddle in PBE0. With ωB97M-V added for such saddles, 9 of the same cases give one, and ωB97M-V is off by a mean of 10 kJ/mol (6.3%), and most on Si2H6, whose saddle lies under its products. Its changes between like molecules are 83% off, and too few are clear for a verdict.", "from_the_separate_reactants_to_the_saddle_without_tunnelling": {"enthalpy_at_298_K_kJ_per_mol": {"ωB97M-V": 402.3, "PBE0-D3(BJ)": 397.3, "r²SCAN-D4": 388.1, "ωB97M(2)": 408.7, "CCSD(T)": 410.7}, "agreement": "The 5 values agree on its sign. They span 23 kJ/mol, or 6% of ωB97M-V's.", "its_parts_kJ_per_mol": {"ωB97M-V electronic energy": 421.9, "spin–orbit shift": 0.0, "PBE0-D3(BJ) zero-point energy": -19.8, "heating to 298 K": 0.1}, "PBE0-D3(BJ)_entropy_at_298_K_J_per_mol_K": -3, "ωB97M-V_Gibbs_energy_at_1_bar_kJ_per_mol": {"298 K": 403, "500 K": 403, "700 K": 402}, "D3(BJ)_dispersion's_part_of_PBE0's_value_kJ_per_mol": -1.3}, "saddle_in_PBE0-D3(BJ)": {"imaginary_wavenumber_cm⁻¹": 910, "breaking": [{"bond": "C–H", "length_Å": 1.601, "order": 0.27}, {"bond": "Ge–C", "length_Å": 2.161, "order": 0.41}], "forming": [{"bond": "Ge–H", "length_Å": 1.624, "order": 0.52}], "moving_hydrogen's_intrinsic_charge_e": -0.05, "centre's_intrinsic_charge_e": 1.01, "atoms_Å": "Ge 0.000 0.000 0.000; C 0.060 -1.301 1.909; C -1.085 -1.241 1.397; H 1.130 -0.452 1.075; H 0.848 -1.570 2.592; H -2.083 -1.606 1.556; Cl -1.259 1.658 0.516; Cl 1.554 1.150 -1.092; Cl -0.484 -1.374 -1.574"}}, "rates": {"method": "Transition-state theory for this one path, with no tunnelling or recrossing. It's capped where the step or its reverse would outrun the collisions of hard spheres 5 Å across. It's the forward rate alone, in the high-pressure limit, so a small molecule at a reactor's pressure can be far slower, and a surface far faster. The rates aren't checked against measurements, and an error of 10 kJ/mol changes one 8-fold at 300 °C. The methods share their entropies, whose error can be tenfold too, and isn't in the spread.", "200 °C": {"log10_of_the_rate_per_s": {"ωB97M-V": -31.5, "PBE0-D3(BJ)": -30.9, "r²SCAN-D4": -29.9, "ωB97M(2)": -32.2, "CCSD(T)": -32.4}, "spread_across_methods_in_powers_of_ten": 2.5, "in_ωB97M-V": {"set_by": "the saddle", "ΔH_kJ_per_mol": 403, "log10_of_the_prefactor_of_exp(−ΔH/RT)_per_s": 13.0}}, "300 °C": {"log10_of_the_rate_per_s": {"ωB97M-V": -23.6, "PBE0-D3(BJ)": -23.2, "r²SCAN-D4": -22.3, "ωB97M(2)": -24.2, "CCSD(T)": -24.4}, "spread_across_methods_in_powers_of_ten": 2.1, "in_ωB97M-V": {"set_by": "the saddle", "ΔH_kJ_per_mol": 404, "log10_of_the_prefactor_of_exp(−ΔH/RT)_per_s": 13.2}}, "400 °C": {"log10_of_the_rate_per_s": {"ωB97M-V": -18.1, "PBE0-D3(BJ)": -17.7, "r²SCAN-D4": -17.0, "ωB97M(2)": -18.6, "CCSD(T)": -18.7}, "spread_across_methods_in_powers_of_ten": 1.8, "in_ωB97M-V": {"set_by": "the saddle", "ΔH_kJ_per_mol": 404, "log10_of_the_prefactor_of_exp(−ΔH/RT)_per_s": 13.3}}}, "species": [{"species": "Ge(vinyl)Cl3", "name": "trichloro(vinyl)germane", "formula": "C2H3Cl3Ge", "spin": "singlet", "starts_relaxed": {"by the learned potential": 24, "by DFT, until clearly higher": 2}, "in_PBE0-D3(BJ)": {"bonds_to_the_centre": [{"ligand": "vinyl", "count": 1, "distances_Å": {"Ge–C": 1.911}, "bond_order": 0.88, "relaxed_force_constant_N_per_m": 287, "ligand's_intrinsic_charge_e": -0.16}, {"ligand": "Cl", "count": 3, "distances_Å": {"Ge–Cl": 2.132}, "bond_order": 0.88, "relaxed_force_constant_N_per_m": 255, "ligand's_intrinsic_charge_e": -0.29}], "angles_degrees": {"C–Ge–Cl": [111, 112], "Cl–Ge–Cl": [107, 108]}, "centre's_charge_e": {"intrinsic": 1.04, "Bader": 1.88}, "dipole_moment_D": 2.94, "highest_filled_level_eV": -8.93, "orbital_gap_eV": 7.52, "zero_point_energy_kJ_per_mol": 122.9, "entropy_at_298_K_J_per_mol_K": 392, "strongest_harmonic_infrared_bands_[cm⁻¹,km/mol]": [[403, 23], [436, 166], [543, 54], [618, 27], [1021, 41]], "atoms_Å": "Ge 0.000 0.000 0.000; C 1.083 -1.463 2.180; C -0.018 -1.188 1.497; H 2.042 -1.028 1.925; H 1.061 -2.141 3.028; H -0.978 -1.622 1.753; Cl -1.264 1.687 0.325; Cl 1.970 0.722 -0.379; Cl -0.701 -0.959 -1.771"}}, {"species": "GeHCl3", "name": "trichlorogermane", "formula": "HCl3Ge", "spin": "singlet", "starts_relaxed": {"by the learned potential": 16, "by DFT, until clearly higher": 3}, "in_PBE0-D3(BJ)": {"bonds_to_the_centre": [{"ligand": "H", "count": 1, "distances_Å": {"Ge–H": 1.516}, "bond_order": 0.87, "relaxed_force_constant_N_per_m": 286, "ligand's_intrinsic_charge_e": -0.07}, {"ligand": "Cl", "count": 3, "distances_Å": {"Ge–Cl": 2.123}, "bond_order": 0.9, "relaxed_force_constant_N_per_m": 267, "ligand's_intrinsic_charge_e": -0.28}], "angles_degrees": {"Cl–Ge–Cl": [108], "Cl–Ge–H": [110, 111]}, "centre's_charge_e": {"intrinsic": 0.92, "Bader": 1.84}, "dipole_moment_D": 1.48, "highest_filled_level_eV": -9.39, "orbital_gap_eV": 7.68, "zero_point_energy_kJ_per_mol": 32.2, "entropy_at_298_K_J_per_mol_K": 329, "strongest_harmonic_infrared_bands_[cm⁻¹,km/mol]": [[178, 7], [416, 12], [444, 189], [702, 101], [2209, 36]], "atoms_Å": "Ge 0.000 0.000 0.000; H 1.104 -0.833 -0.620; Cl 0.609 2.025 0.188; Cl -0.490 -0.735 1.931; Cl -1.747 -0.065 -1.206"}}, {"species": "C2H2", "name": "acetylene", "formula": "C2H2", "smiles": "C#C", "spin": "singlet"}], "run_times": ["search over shapes, conformers and spins, with the learned potential OrbMol-v2, 3 runs (4 to 9 atoms): 14 to 56 s each on 4 vCPUs (AMD EPYC).", "PBE0-D3(BJ) relaxations and vibrations, in the DFT code, 3 runs (4 to 9 atoms): 8 to 261 s each on 4 vCPUs (AMD EPYC).", "single points in four functionals, with PBE0's charges and bond orders, in the DFT code, 4 runs (4 to 9 atoms): 18 to 122 s each on 4 vCPUs (AMD EPYC).", "CCSD(T) in a triple-zeta basis, and MP2 in a quadruple-zeta one, in the DFT code, 2 runs (9 atoms): 58 to 63 s each on 16 vCPUs (AMD EPYC).", "CCSD(T) in a triple-zeta basis, and MP2 in a quadruple-zeta one, in the DFT code (5 atoms): 20 s on 8 vCPUs (AMD EPYC).", "CCSD(T) in a triple-zeta basis, and MP2 in a quadruple-zeta one, in the DFT code (4 atoms): 8 s on 4 vCPUs (AMD EPYC).", "search for the saddle point, with the learned potential OrbMol-v2 (9 atoms): 97 s on 4 vCPUs (AMD EPYC).", "PBE0-D3(BJ) saddle search and vibrations, in the DFT code (9 atoms): 560 s on 4 vCPUs (AMD EPYC)."]}